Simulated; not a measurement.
{"material": "amorphous Si₀.₈Al₀.₂N₁.₂₇ on GaN", "family": "amorphous insulators on GaN and silicon carbide", "design": {"channel": "GaN", "host": "Si", "guest": "Al", "share": 0.2, "nitrogen": 1}, "what": "one cell of amorphous Si₀.₈Al₀.₂N₁.₂₇", "formula": "Al12N76Si48", "method": "Quenched from the melt with the learned potential PET-MAD, which also gave the vibrations, and relaxed with its cell in r²SCAN (our DFT code). The gap with vibrations is from one snapshot, so its difference from the gap at rest is noisy. A gap is at Γ. It passes over one filled level for every 20 anions, and up to as many empty ones that are spread over fewer than ten atoms. The optical permittivity is from r²SCAN in VASP.", "check_against_measurements": {"summary": "Barriers for holes were compared with 18 photoemission values from three groups, mostly of simple oxides on GaN. A change of insulator within one group's values was 0.63 eV off, against 1.03 eV for predicting no change, but among the metal oxides alone it was hardly better than predicting no change. Barriers for electrons failed the same check (1.6 eV off, no better than no change), and oxynitrides, the interface's own dipole and the other properties are unchecked.", "properties": {"barrier for holes": {"bar": "missed, with an error in a change of 0.63 eV, where 0.5 was allowed and predicting no change gives 1.03", "least_change_taken_as_resolved": "0.65 eV"}}, "failed": {"barrier for electrons": "an error in a change of 1.63 eV, against a bar of 0.50 and 1.60 for predicting no change"}}, "known_limit": "Against 12 measured cases on GaN and SiC, ten of this method's conduction edges were within about 0.8 eV, as often high as low. MgO's was about 3 eV too low, and that of an oxide of Al and Ti 1.5 eV too high. So a change in the barrier for electrons between insulators was no better than predicting none.", "caveats": ["By our own rule, a cell is partly crystallised if its cations' strongest Bragg peak is over half a perfect crystal's. Glassy ones have 0.15 to 0.4 of it, and some lie between.", "The hybrid's gaps of these glasses can miss those of real films by about 2 eV either way. Silica's is 9.9 eV against a measured 8.9 (Afanas'ev and Stesmans, 2000), and MgO's barriers on GaN are 2.3 eV for holes and 0.1 for electrons, against a measured 1.2 and 2.8 (Supardan and colleagues, 2019)."], "quench_ps": 13.8, "partly_crystallised": false, "density_g_cm3": 2.787, "optical_permittivity_zz": 3.901, "gap_ev": {"r2scan": 3.008, "hse06": 3.908, "dielectric_dependent_pbe0": 4.711, "dielectric_dependent_pbe0_with_vibrations": 4.492}, "cations": {"Al": {"anions_around": 4.0, "median_bond_angstrom": 1.891}, "Si": {"anions_around": 3.958, "median_bond_angstrom": 1.742}}, "largest_force_left_ev_angstrom": 0.057, "structure_from_learned_potential": {"lattice_angstrom": [[11.787, 0.0, 0.0], [0.0, 11.787, 0.0], [0.0, 0.0, 11.787]], "sites_fractional": [["Si", 0.7712, 0.9792, 0.048], ["Si", 0.1403, 0.1087, 0.0578], ["Al", 0.7108, 0.6456, 0.8009], ["N", 0.5981, 0.3136, 0.4107], ["Si", 0.6114, 0.047, 0.6349], ["Al", 0.9461, 0.395, 0.5058], ["Si", 0.9187, 0.5536, 0.1443], ["N", 0.6296, 0.9248, 0.0606], ["N", 0.2288, 0.4172, 0.0762], ["N", 0.7976, 0.4844, 0.4734], ["Si", 0.806, 0.9939, 0.2886], ["N", 0.288, 0.7325, 0.1478], ["N", 0.051, 0.013, 0.1335], ["N", 0.5557, 0.5174, 0.506], ["Si", 0.7081, 0.8031, 0.5912], ["Si", 0.0323, 0.486, 0.7596], ["N", 0.7964, 0.8201, 0.4735], ["Al", 0.7657, 0.1933, 0.9246], ["Si", 0.0343, 0.5945, 0.3816], ["N", 0.9993, 0.4394, 0.119], ["Si", 0.1749, 0.7704, 0.2473], ["Al", 0.0159, 0.6913, 0.913], ["N", 0.9555, 0.2439, 0.5011], ["Si", 0.292, 0.117, 0.8907], ["N", 0.9081, 0.4661, 0.6693], ["Si", 0.8477, 0.5799, 0.5833], ["Si", 0.0875, 0.1865, 0.4871], ["Al", 0.8092, 0.5624, 0.3373], ["N", 0.0568, 0.4523, 0.4024], ["Si", 0.7048, 0.1606, 0.2241], ["N", 0.1925, 0.2892, 0.503], ["N", 0.5779, 0.151, 0.7394], ["N", 0.518, 0.3711, 0.8265], ["N", 0.942, 0.6174, 0.276], ["Si", 0.1464, 0.9085, 0.8777], ["N", 0.6187, 0.2037, 0.9692], ["N", 0.2329, 0.1736, 0.7756], ["N", 0.2467, 0.1663, 0.1504], ["Si", 0.1935, 0.7277, 0.0321], ["Si", 0.2418, 0.1695, 0.3011], ["N", 0.1084, 0.1284, 0.3467], ["Si", 0.6136, 0.7938, 0.0021], ["N", 0.345, 0.5844, 0.8279], ["Si", 0.3957, 0.0242, 0.5027], ["N", 0.3868, 0.6594, 0.4996], ["N", 0.1954, 0.6804, 0.6135], ["Al", 0.627, 0.1591, 0.445], ["Si", 0.3328, 0.9453, 0.3162], ["N", 0.1207, 0.0822, 0.5781], ["N", 0.6752, 0.6916, 0.085], ["Si", 0.5689, 0.3596, 0.2757], ["Si", 0.1882, 0.391, 0.3961], ["N", 0.4451, 0.322, 0.1495], ["N", 0.4137, 0.1603, 0.9415], ["N", 0.4693, 0.7674, 0.992], ["Si", 0.6531, 0.4186, 0.5056], ["Si", 0.6627, 0.5966, 0.1942], ["Si", 0.2221, 0.065, 0.6794], ["N", 0.5688, 0.1039, 0.2057], ["Al", 0.747, 0.9242, 0.8217], ["Si", 0.2895, 0.3124, 0.1541], ["Si", 0.5008, 0.4516, 0.0964], ["N", 0.0412, 0.4218, 0.8947], ["Si", 0.5787, 0.9606, 0.1949], ["N", 0.0263, 0.8381, 0.5665], ["N", 0.5704, 0.6065, 0.8529], ["N", 0.1598, 0.6764, 0.3642], ["Al", 0.2229, 0.6715, 0.7739], ["N", 0.6951, 0.6643, 0.3156], ["N", 0.7148, 0.1416, 0.5799], ["Si", 0.9185, 0.8934, 0.4815], ["N", 0.795, 0.2606, 0.7854], ["N", 0.0882, 0.2167, 0.9773], ["Si", 0.2443, 0.6408, 0.484], ["Al", 0.9724, 0.3174, 0.0062], ["N", 0.4375, 0.9049, 0.2043], ["Si", 0.5265, 0.2178, 0.8621], ["Al", 0.5097, 0.1832, 0.0757], ["N", 0.0881, 0.7753, 0.1285], ["N", 0.6748, 0.9167, 0.6827], ["N", 0.131, 0.9568, 0.7435], ["Si", 0.2318, 0.3944, 0.5974], ["N", 0.8564, 0.8637, 0.0895], ["N", 0.7814, 0.5029, 0.179], ["N", 0.3684, 0.4279, 0.6408], ["N", 0.3449, 0.0204, 0.6316], ["Si", 0.4497, 0.6358, 0.9177], ["N", 0.7975, 0.0673, 0.16], ["Si", 0.3912, 0.4322, 0.7823], ["N", 0.0203, 0.855, 0.9311], ["N", 0.9087, 0.6403, 0.0208], ["N", 0.2898, 0.3811, 0.8693], ["N", 0.132, 0.4076, 0.6956], ["Si", 0.0016, 0.8838, 0.0731], ["Si", 0.0403, 0.973, 0.6282], ["N", 0.7589, 0.1184, 0.3602], ["N", 0.3404, 0.081, 0.3675], ["Si", 0.6162, 0.468, 0.8813], ["Si", 0.4586, 0.7762, 0.4826], ["Si", 0.069, 0.0031, 0.2819], ["N", 0.625, 0.4404, 0.0232], ["N", 0.2268, 0.7842, 0.8968], ["N", 0.94, 0.9457, 0.339], ["Si", 0.7935, 0.398, 0.7383], ["Si", 0.0536, 0.7051, 0.6156], ["N", 0.3858, 0.8846, 0.4355], ["N", 0.2684, 0.4912, 0.4731], ["N", 0.1572, 0.5967, 0.9828], ["N", 0.5359, 0.0521, 0.5107], ["N", 0.6815, 0.9064, 0.2896], ["N", 0.1927, 0.9082, 0.292], ["Si", 0.1019, 0.4715, 0.0304], ["N", 0.5522, 0.5003, 0.2254], ["Si", 0.292, 0.4901, 0.9621], ["Si", 0.6916, 0.2316, 0.6883], ["N", 0.7635, 0.6804, 0.6557], ["Al", 0.1556, 0.3019, 0.8423], ["Si", 0.8066, 0.7387, 0.0318], ["N", 0.2582, 0.3178, 0.2957], ["N", 0.2131, 0.0162, 0.9606], ["N", 0.9094, 0.007, 0.5705], ["Si", 0.6892, 0.7913, 0.3778], ["N", 0.596, 0.7849, 0.4965], ["N", 0.7293, 0.7829, 0.8994], ["Si", 0.7382, 0.3791, 0.0951], ["N", 0.0452, 0.6411, 0.7633], ["Si", 0.4212, 0.5141, 0.5297], ["N", 0.679, 0.2995, 0.2015], ["Al", 0.8497, 0.1344, 0.5058], ["N", 0.6932, 0.3651, 0.6328], ["N", 0.7914, 0.0334, 0.9167], ["N", 0.9718, 0.6277, 0.5195], ["N", 0.8274, 0.296, 0.0252], ["N", 0.75, 0.4956, 0.8313], ["N", 0.4148, 0.5399, 0.0236], ["Si", 0.4002, 0.8056, 0.1112]]}, "structure_after_r2scan": {"lattice_angstrom": [[11.982, 0.086, -0.075], [0.086, 11.664, 0.072], [-0.075, 0.072, 11.667]], "sites_fractional": [["Si", 0.7698, 0.9785, 0.0485], ["Si", 0.1411, 0.1081, 0.0572], ["Al", 0.708, 0.6458, 0.802], ["N", 0.5994, 0.3136, 0.4116], ["Si", 0.6105, 0.0478, 0.635], ["Al", 0.9466, 0.3966, 0.5058], ["Si", 0.9189, 0.552, 0.1427], ["N", 0.6291, 0.9268, 0.0596], ["N", 0.2307, 0.4198, 0.0775], ["N", 0.7972, 0.486, 0.474], ["Si", 0.8057, 0.992, 0.2899], ["N", 0.2891, 0.7355, 0.1482], ["N", 0.05, 0.013, 0.1318], ["N", 0.5508, 0.515, 0.5084], ["Si", 0.7076, 0.8032, 0.5917], ["Si", 0.0326, 0.4851, 0.7591], ["N", 0.7953, 0.8233, 0.4752], ["Al", 0.7655, 0.1937, 0.9281], ["Si", 0.0332, 0.5969, 0.3809], ["N", 0.0018, 0.4383, 0.1195], ["Si", 0.1768, 0.7719, 0.2474], ["Al", 0.0145, 0.6902, 0.9121], ["N", 0.954, 0.2441, 0.4995], ["Si", 0.2974, 0.1145, 0.8925], ["N", 0.908, 0.4651, 0.6715], ["Si", 0.848, 0.5809, 0.5835], ["Si", 0.0852, 0.1873, 0.4849], ["Al", 0.8119, 0.5619, 0.3354], ["N", 0.0569, 0.4538, 0.4034], ["Si", 0.704, 0.1603, 0.2248], ["N", 0.1895, 0.2881, 0.503], ["N", 0.5812, 0.1512, 0.7407], ["N", 0.5151, 0.3706, 0.8271], ["N", 0.9404, 0.619, 0.2739], ["Si", 0.149, 0.9087, 0.8789], ["N", 0.6203, 0.2055, 0.9717], ["N", 0.2366, 0.1724, 0.7758], ["N", 0.2456, 0.1669, 0.15], ["Si", 0.1934, 0.7278, 0.0329], ["Si", 0.239, 0.1698, 0.3017], ["N", 0.1066, 0.1305, 0.3441], ["Si", 0.612, 0.7952, 0.001], ["N", 0.3438, 0.5842, 0.8265], ["Si", 0.397, 0.0237, 0.5025], ["N", 0.3847, 0.6581, 0.5013], ["N", 0.1938, 0.6777, 0.6141], ["Al", 0.6273, 0.1578, 0.4447], ["Si", 0.3335, 0.946, 0.3144], ["N", 0.1207, 0.0812, 0.5764], ["N", 0.6765, 0.6917, 0.0836], ["Si", 0.5697, 0.36, 0.2755], ["Si", 0.1865, 0.3919, 0.3952], ["N", 0.4459, 0.324, 0.1519], ["N", 0.4183, 0.157, 0.9427], ["N", 0.4696, 0.7702, 0.9887], ["Si", 0.6523, 0.4198, 0.5058], ["Si", 0.6641, 0.5958, 0.1938], ["Si", 0.2232, 0.0636, 0.678], ["N", 0.5697, 0.1054, 0.2077], ["Al", 0.7458, 0.9264, 0.8206], ["Si", 0.2918, 0.3126, 0.1548], ["Si", 0.5012, 0.4543, 0.0961], ["N", 0.0408, 0.4226, 0.8952], ["Si", 0.5777, 0.9607, 0.1948], ["N", 0.0262, 0.8371, 0.5676], ["N", 0.5675, 0.6081, 0.8485], ["N", 0.1578, 0.6774, 0.3644], ["Al", 0.2222, 0.674, 0.7742], ["N", 0.6972, 0.663, 0.3159], ["N", 0.7148, 0.1396, 0.5809], ["Si", 0.9175, 0.8936, 0.4841], ["N", 0.7971, 0.2578, 0.787], ["N", 0.0869, 0.2166, 0.9754], ["Si", 0.2439, 0.6417, 0.4847], ["Al", 0.9718, 0.3178, 0.0058], ["N", 0.4381, 0.9065, 0.2028], ["Si", 0.5287, 0.2174, 0.8628], ["Al", 0.5116, 0.1858, 0.077], ["N", 0.089, 0.7743, 0.1294], ["N", 0.6726, 0.9159, 0.6826], ["N", 0.134, 0.9562, 0.743], ["Si", 0.2307, 0.392, 0.5981], ["N", 0.8575, 0.8622, 0.0873], ["N", 0.7833, 0.5021, 0.1782], ["N", 0.3658, 0.4232, 0.641], ["N", 0.3448, 0.0182, 0.6312], ["Si", 0.4493, 0.6377, 0.9146], ["N", 0.7949, 0.0672, 0.1601], ["Si", 0.3879, 0.4302, 0.7838], ["N", 0.0239, 0.8546, 0.9297], ["N", 0.9073, 0.6392, 0.0169], ["N", 0.2886, 0.3807, 0.8718], ["N", 0.1319, 0.4073, 0.6955], ["Si", 0.0009, 0.883, 0.0721], ["Si", 0.0423, 0.9728, 0.6279], ["N", 0.7585, 0.1165, 0.3622], ["N", 0.3385, 0.0818, 0.3681], ["Si", 0.6134, 0.4673, 0.8789], ["Si", 0.4614, 0.7716, 0.4815], ["Si", 0.0681, 0.0035, 0.2817], ["N", 0.6231, 0.4424, 0.0229], ["N", 0.2299, 0.7842, 0.8983], ["N", 0.9404, 0.9454, 0.3398], ["Si", 0.7946, 0.3972, 0.7399], ["Si", 0.0539, 0.7024, 0.6157], ["N", 0.3902, 0.8835, 0.434], ["N", 0.2673, 0.4908, 0.4717], ["N", 0.1551, 0.5972, 0.9819], ["N", 0.5345, 0.0543, 0.5105], ["N", 0.6819, 0.9059, 0.2888], ["N", 0.1945, 0.9102, 0.2913], ["Si", 0.1031, 0.4696, 0.0308], ["N", 0.555, 0.5019, 0.2253], ["Si", 0.2909, 0.4937, 0.9619], ["Si", 0.6942, 0.2304, 0.6896], ["N", 0.7656, 0.6805, 0.6579], ["Al", 0.1563, 0.3009, 0.8428], ["Si", 0.8053, 0.7381, 0.0301], ["N", 0.2571, 0.3186, 0.2958], ["N", 0.2168, 0.0153, 0.9629], ["N", 0.9104, 0.0076, 0.574], ["Si", 0.6903, 0.7902, 0.3784], ["N", 0.5973, 0.7815, 0.4961], ["N", 0.7263, 0.7839, 0.8986], ["Si", 0.7378, 0.3796, 0.0945], ["N", 0.0454, 0.6408, 0.7622], ["Si", 0.4182, 0.51, 0.5298], ["N", 0.6791, 0.3006, 0.202], ["Al", 0.8484, 0.1357, 0.5072], ["N", 0.6965, 0.3651, 0.633], ["N", 0.7909, 0.0335, 0.9166], ["N", 0.9706, 0.6272, 0.5196], ["N", 0.8288, 0.2976, 0.0266], ["N", 0.7456, 0.4937, 0.8316], ["N", 0.4134, 0.5426, 0.0232], ["Si", 0.3984, 0.8092, 0.1071]]}, "run_times": ["r²SCAN and HSE06 on the channel's crystal in our DFT code (4 atoms): 11 s on 16 vCPUs (Intel Xeon).", "melt, quench and vibrations of the glass with PET-MAD, 6 runs (136 atoms): 3,605 to 3,691 s each on 4 vCPUs (AMD EPYC).", "r²SCAN relaxation of the glass in our DFT code, 5 runs (136 atoms): 85 to 642 s each on 16 vCPUs (AMD EPYC, Intel Xeon).", "levels of the glass in our DFT code, once with HSE06 and twice with dielectric-dependent PBE0, 5 runs (136 atoms): 170 to 253 s each on 16 vCPUs (AMD EPYC).", "r²SCAN relaxation of the glass in our DFT code, with no result: 170 s on 16 vCPUs (AMD EPYC).", "melt and quench of the insulator on the channel with PET-MAD, 10 runs (319 atoms): 1,586 to 2,080 s each on 16 vCPUs (AMD EPYC).", "r²SCAN relaxation of the stack in our DFT code, 10 runs (409 atoms): 298 to 858 s each on 16 vCPUs (Intel Xeon)."]}